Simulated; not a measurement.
{"formula": "CsInP2O7", "space_group": "P2_1/c", "property": "Bader charges", "method": {"name": "r²SCAN, with Bader's analysis of the density", "program": "our DFT code", "known_error": "In our tests on over 100 crystals, our DFT code's and VASP's mean charges of an element differed by 0.01 e in the median, and by about 0.3 e at most, in perchlorates, where our DFT code's match a calculation with all the electrons."}, "notes": ["Sites are numbered by element in the order of the structure's list, and are given only where an element's atoms differ by 0.05 e or more.", "A Bader charge is not an oxidation state: in a salt it's usually smaller, and in an alloy it also counts how the atoms share the space.", "Our own script averages the atoms' charges, and gives any maximum of the density on a bond between two like atoms of a non-metal or metalloid to those atoms.", "The remaining notes are on the crystal's structure and ground state.", "The gap in r²SCAN is typically 20 to 30% too narrow, by our tests."], "structure": {"cell": {"a": 7.756, "b": 10.424, "c": 8.648, "beta": 104.6}, "sites": [["Cs", "4e", 0.1944, 0.1968, 0.0443], ["In", "4e", 0.2382, 0.6012, 0.2577], ["P", "4e", 0.1327, 0.593, 0.8299], ["P", "4e", 0.4274, 0.6291, 0.6834], ["O", "4e", 0.0021, 0.0028, 0.2303], ["O", "4e", 0.0852, 0.7283, 0.7657], ["O", "4e", 0.1512, 0.5811, 0.006], ["O", "4e", 0.3193, 0.6009, 0.5156], ["O", "4e", 0.3249, 0.5575, 0.8007], ["O", "4e", 0.3861, 0.0724, 0.7741], ["O", "4e", 0.4419, 0.7291, 0.2272]], "relaxed_in": "r²SCAN", "starting_structure": "a measured one from the Crystallography Open Database"}, "values": {"mean_charges_e": {"Cs": 0.91, "In": 2.17, "P": 3.88, "O": -1.55}, "charges_of_unlike_sites_e": {"O1": -1.53, "O2": -1.54, "O3": -1.54, "O4": -1.55, "O5": -1.61, "O6": -1.53, "O7": -1.53}, "mean_basin_volumes_Å3": {"Cs": 34.9, "In": 11.3, "P": 2.8, "O": 16.3}}, "ground_state": {"method": "r²SCAN", "program": "our DFT code", "energy_above_hull_meV_per_atom": 0, "magnetic_order": "none"}, "run_times": {"this_property": ["Our DFT code, r²SCAN single point with Bader charges (44 atoms, 60 k-points): 38 s on 16 vCPUs (AMD EPYC)."]}}